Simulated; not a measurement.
{"formula": "RhPt3", "space_group": "I4/mmm", "property": "magnetic ordering temperature, exchange couplings and magnons", "method": {"name": "r²SCAN linear response, with a classical Monte Carlo", "program": "The DFT code and UppASD 6.0.2"}, "notes": ["The spins are turned slightly, with all the electrons free to relax, and the energy is mapped on E = −Σ J e·e over pairs of unit vectors, so a positive J favours parallel spins.", "The Curie–Weiss temperature is much rougher than an ordering temperature, and can have the wrong sign where couplings compete.", "A coupling's neighbours are the number of such pairs that an atom of its first site has, on average.", "An element's sites are numbered as they come in the structure.", "The values leave out spin–orbit coupling.", "The remaining notes are on the crystal's structure and ground state.", "The magnetic orders were compared without spin–orbit coupling, which is strong on Rh, and can change which is lowest.", "r²SCAN can give a metal moments that are too large, or that the real one lacks, and can choose the wrong order."], "caution": "Some of these results are doubtful; see the notes after them.", "structure": {"cell": {"a": 3.906, "c": 7.855}, "sites": [["Rh", "2a", 0, 0, 0], ["Pt", "2b", 0, 0, 0.5], ["Pt", "4d", 0, 0.5, 0.25]], "relaxed_in": "r²SCAN", "starting_structure": "a calculated one from the Materials Project"}, "values": {"curie_temperature_K": 354, "mean_field_temperature_K": 471, "curie_weiss_temperature_K": 408, "model_keeps_the_order": true, "magnon_bandwidth_meV": 820, "mean_spins_with_what_they_induce_μB": {"Rh": 0.95, "Pt1": 0.31, "Pt2": 0.38}, "chief_couplings": [{"pair": "Rh–Pt1", "distance_Å": 2.76, "neighbours": 4, "J_meV": 9.9}, {"pair": "Pt2–Pt2", "distance_Å": 2.76, "neighbours": 4, "J_meV": 8.2}, {"pair": "Rh–Pt2", "distance_Å": 2.77, "neighbours": 8, "J_meV": 12.3}, {"pair": "Rh–Pt2", "distance_Å": 4.79, "neighbours": 16, "J_meV": 2.1}, {"pair": "Pt1–Pt2", "distance_Å": 2.77, "neighbours": 8, "J_meV": 5.5}, {"pair": "Rh–Rh", "distance_Å": 3.91, "neighbours": 4, "J_meV": -2.8}, {"pair": "Rh–Rh", "distance_Å": 4.8, "neighbours": 8, "J_meV": 3.5}, {"pair": "Rh–Rh", "distance_Å": 5.52, "neighbours": 4, "J_meV": -4.0}, {"pair": "Pt1–Pt1", "distance_Å": 3.91, "neighbours": 4, "J_meV": -0.8}]}, "ground_state": {"method": "r²SCAN", "program": "dft", "energy_above_hull_meV_per_atom": 0, "magnetic_order": "ferromagnetic"}, "notes_on_the_results": {"notes": ["In this calculation it is a metal.", "All of one atom's couplings add up to: Rh +156, Pt1 +69.5, Pt2 +115 meV. The model fades them out between 12 and 24 Å, and each sum is of the faded ones, though the chief couplings are given whole.", "In the model this order is stable against every small turn, so no spiral, canting or other order lies lower.", "Moments this small change their size as they turn, which the model leaves out, so the temperatures may be wrong by a factor of two or more. Couplings that oppose this order cancel 41% of those that favour it. The Monte Carlo's figure is sensitive to errors in that share.", "The magnons are from linear spin-wave theory without anisotropy, and the stiffness D of ħω = Dq² is 83 meV Å², the geometric mean of three principal values that run from 39 to 380. That is an exchange stiffness A of 1.1 pJ/m. But the long waves depend too much on distant couplings for that to be given as a value. The higher magnons would be broadened by the electrons' spin flips. The model holds these small moments at a fixed size, so its magnons may be far off.", "The response is on a k-mesh of 2,025 points, with a smearing of 0.1 eV.", "A metal's distant couplings converge slowly. In our test on 142 metals of up to 16 atoms, by the force theorem, a k-mesh 1.5 times as fine, with the couplings faded out by 36 Å, changed the mean-field temperature by a median 1%. It changed those stiffnesses and magnon speeds that we would give as values by a median 3%, and one in ten by over 14%, and it reversed the order's stability against small turns in 9 of the metals."]}, "run_times": {"this_property": ["r²SCAN single point (4 atoms, 245 k-points, spin-polarised, light settings): 5 s on 4 vCPUs (AMD EPYC).", "r²SCAN single point with exchange couplings (4 atoms, 2,025 k-points, spin-polarised): 7.4 min on 8 vCPUs (Intel Xeon).", "UppASD, classical Heisenberg Monte Carlo temperature scan with the model's ground state and spin waves (4 spins and 7,768 couplings per cell, supercells of some thousands of spins): 11 min on 4 vCPUs (AMD EPYC).", "Together these used 1.7 vCPU-hours."]}}